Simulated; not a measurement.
{"formula": "GaP", "space_group": "F-43m", "property": "a dopant's or impurity's charge states, levels and formation energy", "of": {"defect": "interstitial Au"}, "series": ["Guests between the atoms in GaP (F-43m)", "Au between the atoms in different crystals"], "results": {"r²SCAN": {"method": {"name": "r²SCAN supercell at one k-point, searched from several starting structures in PBEsol, corrected for its size, and set against HSE06's band edges, with the energies of the states that are stable or nearly so from a larger supercell of 128 atoms", "program": "VASP 6.6.1 for the supercells and the alignment of the band edges, and our DFT code for the host's permittivities, gap in HSE06 and competing phases, with our own scripts for the search, the relaxations and the size correction", "known_error": "As it's run here, against 10 measured levels of interstitials (all in Si or Ge), this method was 0.08 eV off on average, or 7% of the gap (18% at worst), where guessing mid-gap is 27% off. Any that it didn't find in the gap (2) count as at its edge. That passed our mark. As it's run here, against 33 measured levels of 4d and 5d metals on a site (21 in Si or Ge), this method was 0.18 eV off on average, or 14% of the gap (35% at worst), and mostly too high, where guessing mid-gap is 26% off. Any that it didn't find in the gap (5) count as at its edge. That passed our mark. The tests of the method as it's run here weren't blind: the calculation, and our rules for which values count, were refined after results on those cases had been seen, though nothing was fitted to them. Formation energies were checked only for 8 interstitial 3d metals in Si, and were 0.43 eV (16%) from measured ones on average, and mostly too low.", "formation_energies": "They are VASP's, all lowered by 0.01 eV, which is our DFT code's difference from it on single points at a charge of +1, each with its own elements. That is because VASP's PAW files here are lighter."}, "values": {"host_band_gap_in_HSE06_eV": 2.26, "stable_charges": [1, 0, -1], "transition_levels": [{"charges": "+1/0", "above_valence_band_eV": 1.47, "below_conduction_band_eV": 0.79}, {"charges": "0/-1", "above_valence_band_eV": 1.5, "below_conduction_band_eV": 0.76}], "formation_energy_with_fermi_level_at_valence_band_top_eV": {"+3": 3.02, "+2": 2.45, "+1": 2.04, "0": 3.51, "-1": 5.01}, "formation_energy_with_fermi_level_in_mid_gap_eV": 3.17, "growth_for_these_energies": {"favours_the_defect": "most", "chemical_potentials_from_elements_at_0_K_eV": {"Au": 0.0}, "in_equilibrium_with": ["elemental Au"]}, "unpaired_electrons": {"+1": 0, "0": 1, "-1": 0}, "capture_of_a_carrier": {"charge_before": 0, "captures": "hole", "zero_phonon_line_eV": 1.47, "relaxation_energy_eV": 0.79, "mean_phonon_energy_meV": 15, "huang_rhys_factor": 52.1, "classical_barrier_to_nonradiative_capture_eV": 0.15, "emission_peak_if_radiative_eV": 0.68, "emission_width_at_300_K_eV": 0.48}}, "bader_charges": {"method": "Bader's partition of r²SCAN's density in our DFT code, on VASP's structures and spins, in units of e. They are usually much smaller than formal charges.", "by_the_cell's_charge": {"+1": {"guest": -0.31, "nearest_neighbours": [{"element": "Ga", "count": 3, "mean_charge": 0.92, "in_the_perfect_crystal": 0.92}, {"element": "P", "count": 3, "mean_charge": -0.79, "in_the_perfect_crystal": -0.92}]}, "0": {"guest": -0.33, "nearest_neighbours": [{"element": "Ga", "count": 1, "mean_charge": 0.69, "in_the_perfect_crystal": 0.92}, {"element": "P", "count": 2, "mean_charge": -0.73, "in_the_perfect_crystal": -0.92}]}, "−1": {"guest": -0.33, "nearest_neighbours": [{"element": "Ga", "count": 1, "mean_charge": 0.46, "in_the_perfect_crystal": 0.92}, {"element": "P", "count": 2, "mean_charge": -0.74, "in_the_perfect_crystal": -0.92}]}}}, "second_code": {"method": "Our DFT code repeated the stable states in r²SCAN as single points on VASP's structures and spins, with its own PAW files and its own energies of the elements. It then searched each for a lower electronic state, with the spin free and the atoms held. The structures, the band edges, any change in a larger supercell and any hydrogen-like estimate are taken from the first calculation, so those aren't checked.", "levels_above_valence_band": {"(+1/0)": {"VASP_eV": 1.47, "dft_eV": 1.48, "difference_as_percent_of_the_gap": 0.6}, "(0/−1)": {"VASP_eV": 1.5, "dft_eV": 1.5, "difference_as_percent_of_the_gap": -0.1}}, "formation_energy_from_the_elements_in_mid_gap": {"VASP_eV": 3.18, "dft_eV": 3.17, "difference_as_percent": -0.2}, "search_by_charge": {"+1": "It found no state more than 0.05 eV lower.", "0": "It found no state more than 0.05 eV lower.", "−1": "It found no state more than 0.05 eV lower."}}, "g0w0": {"method": "Our DFT code ran G₀W₀ from r²SCAN, without spin–orbit coupling, on the host's own cell, with a k-mesh of 4×4×4, and on the defect's closed shells, with the supercell's 54 sites and one k-point. A closed shell's quasiparticle gives the level with the atoms held, and our own code corrects that for the cell's size, taking its charge as a point. VASP's energy of the relaxation that follows is added where an electron leaves, and subtracted where one arrives. A level that takes several electrons at once is the mean of its steps. These levels weren't converged in the cell's size or checked against measurements, and a d or f level can depend strongly on the functional from which G₀W₀ starts.", "host's_gap_eV": 2.4, "levels": {"(+1/0)": {"r²SCAN's_level_as_percent_of_HSE06's_gap": 65, "G₀W₀'s_level_above_its_valence_band_eV": 1.63, "as_percent_of_its_gap": 68, "steps": [{"from_charge": 1, "to_charge": 0, "G₀W₀'s_level_with_the_atoms_held_eV": 2.36, "r²SCAN's_relaxation_energy_eV": 0.62, "change_in_a_larger_supercell_eV": -0.11}]}, "(0/−1)": {"r²SCAN's_level_as_percent_of_HSE06's_gap": 66, "G₀W₀'s_level_above_its_valence_band_eV": 1.63, "as_percent_of_its_gap": 68, "steps": [{"from_charge": -1, "to_charge": 0, "G₀W₀'s_level_with_the_atoms_held_eV": 1.34, "r²SCAN's_relaxation_energy_eV": 0.34, "change_in_a_larger_supercell_eV": -0.05}]}}}}, "HSE06": {"method": {"name": "HSE06 supercell at one k-point, with the atoms relaxed from where r²SCAN left them after a search in PBEsol, and corrected for its size, with r²SCAN's changes of energy in a larger supercell of 128 atoms", "program": "Our DFT code, after the semilocal runs in VASP 6.6.1, with our own scripts for the search, the relaxations and the size correction", "known_error": "As it's run here, against 9 measured levels of interstitials (all in Si or Ge), this method was 0.13 eV off on average, or 12% of the gap (28% at worst), where guessing mid-gap is 26% off. Any that it didn't find in the gap (2) count as at its edge. That missed our pass mark, since it lacked over a fifth of the levels. It gave no value for 1 more. As it's run here, against 33 measured levels of 4d and 5d metals on a site (21 in Si or Ge), this method was 0.12 eV off on average, or 10% of the gap (32% at worst), and mostly too high, where guessing mid-gap is 26% off. Any that it didn't find in the gap (6) count as at its edge. That passed our mark. The tests of the method as it's run here weren't blind: the calculation, and our rules for which values count, were refined after results on those cases had been seen, though nothing was fitted to them."}, "values": {"host_band_gap_eV": 2.26, "stable_charges": [1, -1], "further_charges_may_be_stable": true, "transition_levels": [{"charges": "+1/-1", "above_valence_band_eV": 1.55, "below_conduction_band_eV": 0.71}]}}, "DD-RSH-CAM": {"method": {"name": "DD-RSH-CAM supercell at one k-point, with the atoms relaxed from where r²SCAN left them after a search in PBEsol, and corrected for its size, with r²SCAN's changes of energy in a larger supercell of 128 atoms", "program": "Our DFT code, after the semilocal runs in VASP 6.6.1, with our own scripts for the search, the relaxations and the size correction", "known_error": "As it's run here, against 9 measured levels of interstitials (all in Si or Ge), this method was 0.23 eV off on average, or 20% of the gap (54% at worst), and mostly too high, where guessing mid-gap is 26% off. Any that it didn't find in the gap (2) count as at its edge. That missed our pass mark, since it lacked over a fifth of the levels. It gave no value for 1 more. As it's run here, against 31 measured levels of 4d and 5d metals on a site (21 in Si or Ge), this method was 0.17 eV off on average, or 13% of the gap (32% at worst), and mostly too high, where guessing mid-gap is 25% off. Any that it didn't find in the gap (6) count as at its edge. That passed our mark. It gave no value for 2 more. The tests of the method as it's run here weren't blind: the calculation, and our rules for which values count, were refined after results on those cases had been seen, though nothing was fitted to them."}, "values": {"host_band_gap_eV": 2.31, "stable_charges": [1, -1], "further_charges_may_be_stable": true, "transition_levels": [{"charges": "+1/-1", "above_valence_band_eV": 1.61, "below_conduction_band_eV": 0.7}]}}}, "agreement": "The functionals r²SCAN, HSE06 and DD-RSH-CAM agree that this defect can turn positive (a donor level) or negative (an acceptor level), but not on its charges: in r²SCAN it is stable at a charge of +1, 0 and −1; in HSE06 and DD-RSH-CAM at +1 and −1. A level counts here however deep it is, and needn't dope the crystal. Further charges may be stable in HSE06 and DD-RSH-CAM. The one level that can be compared is (+1/−1): HSE06 and DD-RSH-CAM put it 69% and 70% of the way up their gaps, and differ by 1% of the gap. These results aren't independent: the hybrids start from r²SCAN's structures and spins, or from each other's, and try no other charge, and r²SCAN takes HSE06's band edges.", "formation_energy_from_the_elements_in_mid_gap": {"about": "The guest comes from its element at 0 K, and any atom that it replaces returns to its own, so no compound limits their chemical potentials. The Fermi level is in the middle of HSE06's gap, and each method has its own lowest charge there. The elements have r²SCAN's structures and magnetic orders in each method, but for weak moments and moves worth under 0.05 eV, and any change that r²SCAN found in a larger supercell is added in each. Unless it's noted otherwise, the r²SCAN and rev-vdW-DF2 values are VASP's, shifted by our DFT code's difference from it on single points in r²SCAN. The HSE06 value comes from the same code and supercells as its levels, with no dispersion forces. The rev-vdW-DF2 value comes from single points in VASP on r²SCAN's structures and spins, at each charge within 0.5 eV of the lowest in r²SCAN. HSE06's and rev-vdW-DF2's formation energies haven't been checked against measurements.", "r²SCAN": {"program": "VASP, shifted towards our DFT code", "charge": 1, "energy_eV": 3.17}, "HSE06": {"program": "our DFT code", "charge": 1, "energy_eV": 3.19, "by_charge_with_fermi_level_at_valence_band_top_eV": {"+1": 2.06, "−1": 5.15}}, "rev-vdW-DF2": {"program": "VASP, shifted towards our DFT code", "charge": 1, "energy_eV": 3.18}, "agreement": {"on_the_sign": "they agree", "spread_eV": 0.02, "spread_as_percent_of_the_mean_size": 1}}, "explaining_quantities": {"about": "These are for the first supercell, and the charges that came out stable, except those whose energy is only an estimate. Each functional relaxes from the last one's structure, and stops once it's predicted to gain under 8 meV more (16 in r²SCAN, after its first step), so distances may be a few hundredths of an Å off its own minimum, or still the last one's. One k-point can split bonds that should be equal, by as much as 6% for a soft centre in a narrow gap, and so a splitting of that size doesn't show a real distortion. A guest's move off its site may be false too. Orbitals are Kohn–Sham ones at the supercell's one k-point, which misses the band edges, and count from that functional's own valence-band top with no correction for the cell's charge, so they aren't transition levels. The nearest atoms needn't all be bonded.", "host_band_edges_on_r²SCAN's_structure_with_the_mean_potentials_aligned": {"r²SCAN": {"valence_band_top_eV": 0.0, "conduction_band_bottom_eV": 1.85}, "HSE06": {"valence_band_top_eV": -0.25, "conduction_band_bottom_eV": 2.01}}, "host_static_permittivity_in_r²SCAN_principal_values": [11.4, 11.4, 11.4], "r²SCAN": {"moments_and_shares": "within VASP's atomic spheres", "by_charge": {"+1": {"nearest_atoms_Å": {"P": [2.34, 2.43, 2.58], "Ga": [2.4, 2.64, 2.66]}, "largest_move_of_a_host_atom_Å": 0.45, "the_cell's_moment_μB": 0, "highest_filled_orbital": {"eV": -0.15, "percent_on_the_guest": 2}, "lowest_empty_orbital": {"eV": 2.06, "percent_on_the_guest": 9}}, "0": {"nearest_atoms_Å": {"P": [2.27, 2.34], "Ga": [2.43, 3.06]}, "largest_move_of_a_host_atom_Å": 1.31, "the_cell's_moment_μB": 1, "moment_on_the_guest_μB": 0.01, "highest_filled_orbital": {"eV": 0.77, "percent_on_the_guest": 4}, "lowest_empty_orbital": {"eV": 1.46, "percent_on_the_guest": 2}}, "-1": {"nearest_atoms_Å": {"P": [2.27, 2.32, 3.17], "Ga": [2.49]}, "largest_move_of_a_host_atom_Å": 1.65, "the_cell's_moment_μB": 0, "highest_filled_orbital": {"eV": 0.91, "percent_on_the_guest": 4}, "lowest_empty_orbital": {"eV": 2.27, "percent_on_the_guest": 1}}}}, "HSE06": {"moments_and_shares": "Hirshfeld's and Voronoi's, in our DFT code", "by_charge": {"+1": {"nearest_atoms_Å": {"P": [2.34, 2.42, 2.57], "Ga": [2.4, 2.64, 2.68]}, "largest_move_of_a_host_atom_Å": 0.45, "the_cell's_moment_μB": 0, "highest_filled_orbital": {"eV": -0.21, "percent_on_the_guest": 2}, "lowest_empty_orbital": {"eV": 2.5, "percent_on_the_guest": 6}}, "-1": {"nearest_atoms_Å": {"P": [2.27, 2.32, 3.17], "Ga": [2.49]}, "largest_move_of_a_host_atom_Å": 1.64, "the_cell's_moment_μB": 0, "highest_filled_orbital": {"eV": 1.04, "percent_on_the_guest": 3}, "lowest_empty_orbital": {"eV": 2.7, "percent_on_the_guest": 1}}}}, "DD-RSH-CAM": {"moments_and_shares": "Hirshfeld's and Voronoi's, in our DFT code", "by_charge": {"+1": {"nearest_atoms_Å": {"P": [2.34, 2.43, 2.57], "Ga": [2.41, 2.64, 2.68]}, "largest_move_of_a_host_atom_Å": 0.44, "the_cell's_moment_μB": 0, "highest_filled_orbital": {"eV": -0.2, "percent_on_the_guest": 1}, "lowest_empty_orbital": {"eV": 2.58, "percent_on_the_guest": 4}}, "-1": {"nearest_atoms_Å": {"P": [2.28, 2.33, 3.16], "Ga": [2.5]}, "largest_move_of_a_host_atom_Å": 1.64, "the_cell's_moment_μB": 0, "highest_filled_orbital": {"eV": 1.07, "percent_on_the_guest": 2}, "lowest_empty_orbital": {"eV": 2.77, "percent_on_the_guest": 1}}}}}, "structure": {"host": {"relaxed_in": "r²SCAN", "relaxed_by": "our DFT code", "cell": {"a": 5.452}, "sites": [["Ga", "4a", 0, 0, 0], ["P", "4c", 0.25, 0.25, 0.25]], "starting_structure": "a measured one from the Crystallography Open Database"}, "defect_in_r²SCAN": {"supercell_vectors_Å": [[-8.178, 0.0, 8.178], [0.0, 8.178, 8.178], [-8.178, 8.178, 0.0]], "the_16_nearest_atoms_from_the_guest_by_charge_Å": {"+1": [["P", 1.12, -0.41, 2.02], ["Ga", -0.78, -2.25, 0.23], ["P", -2.07, -0.55, -1.13], ["P", 0.89, 2.22, -0.97], ["Ga", 2.43, 0.91, 0.48], ["Ga", -0.54, 0.86, -2.46], ["P", -1.85, 2.11, 1.73], ["Ga", -0.48, 0.83, 3.19], ["Ga", -3.3, 0.81, 0.37], ["P", 0.83, -3.35, -0.99], ["Ga", -0.51, 3.55, 0.39], ["Ga", 2.17, -1.87, -2.28], ["P", 3.6, -0.55, -0.95], ["P", 0.83, -0.56, -3.71], ["P", -1.94, -3.32, 1.83], ["Ga", 2.27, -2.05, 3.14]], "0": [["P", 1.58, 0.25, 1.6], ["P", -1.65, 0.27, -1.64], ["Ga", -0.85, -2.12, -0.83], ["Ga", 2.69, 1.46, -0.06], ["Ga", -0.08, 1.46, 2.7], ["Ga", -0.11, 1.5, -2.9], ["Ga", -2.91, 1.51, -0.09], ["P", 1.27, 2.76, -1.45], ["P", -1.46, 2.77, 1.28], ["P", 1.28, -2.73, -1.54], ["P", -1.56, -2.73, 1.3], ["Ga", 2.6, -1.27, -2.83], ["Ga", 2.69, -1.41, 2.71], ["Ga", -2.85, -1.27, 2.62], ["Ga", -0.11, 4.13, -0.1], ["Ga", -2.82, -1.4, -2.82]], "-1": [["P", 1.58, 0.43, 1.58], ["P", -1.6, 0.53, -1.59], ["Ga", -0.98, -2.08, -0.97], ["P", 1.35, -2.45, -1.48], ["P", -1.48, -2.46, 1.36], ["Ga", 0.01, 1.68, 2.74], ["Ga", 2.74, 1.68, 0.01], ["Ga", -0.04, 1.72, -2.82], ["Ga", -2.83, 1.74, -0.04], ["P", 1.33, 2.98, -1.38], ["P", -1.39, 2.99, 1.34], ["Ga", 2.68, -1.05, -2.77], ["Ga", -2.78, -1.05, 2.68], ["Ga", -2.72, -1.23, -2.72], ["Ga", 2.76, -1.14, 2.76], ["P", -1.39, 0.29, 4.05]]}}}, "notes": {"on all the methods": ["Charges from +3 to −1 were calculated, in a supercell of 54 atoms whose images lie 11.6 Å apart. There, at one mean-value k-point, away from Γ, VASP relaxed 142 defect structures with PBEsol, and then, with r²SCAN, the best at each charge that the defect held. A relaxation stops, often at its first step in the second functional, once it is predicted to gain under 4 meV more in the first or 8 meV in the second (16 after its first step), and that gain is counted. One that runs out of steps may have up to 50 meV left. The size correction (after Kumagai and Oba) uses a static permittivity of 11.4. Of the structures in PBEsol, 108 began from random places, at charges of +3, +2, +1, 0 and −1, and six of these came to no usable end. An earlier best structure at each such charge was also relaxed further in PBEsol, towards a tolerance of 0.2 meV. Where PBEsol left other forms near the best there, the lowest few were relaxed in r²SCAN too. Last, five in PBEsol began from the best structure of a nearby charge. That stage, with its finds carried to nearby charges, lowered the first supercell's own state by 0.45 eV at 0 and 1.03 eV at −1. Since the first supercell's size can decide between close structures, three more of them, at a charge of +1, were relaxed in r²SCAN in a larger one too. No clearly lower state came of that.", "Only its likeliest places and some random ones were calculated, so a lower one may have been missed.", "A guest that takes a host atom's site, and leaves that atom between the others, can count as this defect too, but the search often misses such forms. The values aren't compared with those of the two as separate defects, which may cost less.", "Only the nearest neighbours are listed, so longer bonds may be left out.", "Every value leaves out spin–orbit coupling, which in r²SCAN narrows the host's gap by 0.03 eV (1%). It is strong in the 5d shell of Au, so any level or spin that involves that shell is less sure.", "The host was relaxed with its symmetry kept. On a coarser k-mesh that both codes took, VASP's gap with the supercell's PAW files differs from our DFT code's in HSE06 by +0.000 eV (+0.0%), and in DD-RSH-CAM by +0.011 eV (+0.5%).", "DD-RSH-CAM's share of exact exchange comes from the electronic permittivity in r²SCAN, and wasn't made self-consistent. Fitted to the screening in the random-phase approximation on r²SCAN's bands, its inverse range is 1.25 Å⁻¹.", "The search can still miss a lower structure. In 91 settled defects of a random sample, twelve further random starting structures at each charge that they held lowered the least energy at some Fermi level by over 0.1 eV in 11, in r²SCAN's first supercell. The median of those falls was 0.4 eV (17% of the gap), and the largest 1.9 eV. Counting unstable charges too, 27 of 424 states fell by over 0.1 eV. This record's search had one more round than was tested there, and how often that still misses a structure wasn't measured.", "At a charge of 0, the search's last stage replaced its earlier state, for a gain of under 0.5 eV. That earlier state could still be the lower in a larger supercell or a hybrid.", "To scale any error here, 0.1 eV is 4.4% of this crystal's gap in HSE06. The tests and other runs of ours that the methods' notes cite mostly used earlier builds of the programs."], "on r²SCAN": ["Aligned by the mean electrostatic potential, HSE06's valence-band top lies 0.25 eV below r²SCAN's, and its conduction-band bottom 0.16 eV above r²SCAN's, whose gap is 1.85 eV with the supercell's settings. Unless it is said below, a deep level stays put while those edges move, so its depth changes by that edge's shift.", "With r²SCAN, VASP also relaxed the states that are stable or nearly so in a larger supercell, of 128 atoms whose images lie 15.4 Å apart, and corrected them likewise. That changed their energies by +0.05 eV at +1, −0.06 eV at 0, −0.02 eV at 0 with the electron trapped and −0.11 eV at −1. The results include those changes, while the structures and the relaxation that follows a capture are the first cell's. Any other charge takes the change of the nearest one that was repeated without a trapped carrier. Counting from the valence-band top, the first cell alone gave (+1/0) at 1.54 eV; (0/−1) at 1.59 eV.", "At a charge of +1, it has 3 P at 2.34 to 2.58 Å and 3 Ga at 2.40 to 2.66 Å. At a charge of 0, with one unpaired electron and 42% of the atoms' spin on one Ga, it has 2 P at 2.27 to 2.34 Å and 1 Ga at 2.43 Å, and one Ga atom has moved 1.3 Å away from it. At a charge of −1, it has 2 P at 2.27 to 2.32 Å and 1 Ga at 2.49 Å, and one Ga atom has moved 1.7 Å away from it.", "At a charge of 0 the defect can capture a hole from the valence-band top, which frees 1.47 eV. The atoms then move, by 14.3 amu^½ Å in mass-weighted distance, and give 0.79 eV to phonons, so the emission peaks at 0.68 eV. Of that relaxation, 0.03 eV is the correction for the cell's size, mostly for the ions' polarisation beyond it. The motion and its forces are only those within the cell. By the forces that set off that motion, the phonons' mean energy is 15 meV, and so the Huang–Rhys factor is 52. That makes the band 0.26 eV wide at half its height in the cold, and 0.48 eV at 300 K. The two states' parabolas cross 0.15 eV up, which is the classical barrier to capture without light. Any error in HSE06's gap passes into these energies. Stiff modes rule the phonons' mean energy, so the Huang–Rhys factor is a lower bound. This isn't the light of a transition within Au's own d or f shells, which wasn't calculated. In our tests of an earlier version of this method in GaN, emission peaks were 0.15 to 0.9 eV too low, or 4 to 26% of its gap.", "Where Au has a partly filled d or f shell, its levels are less sure, since r²SCAN misplaces such a shell.", "At a charge of +3 and +2, where it isn't stable, the last carriers may be the band's own, which only so small a cell holds near the defect. The size correction reaches 1.6 eV in the first supercell, so the energy at a charge of +3 is less sure. The charge 0 is stable by only 0.02 eV, which is within this method's error, so it may not be stable at all.", "The chemical potentials rest on energies at 0 K in r²SCAN, by our DFT code, of the elements, the host and any competing phases, each relaxed within its symmetry and searched for lower magnetic states in small cells. Those phases were picked from lists of known and predicted crystals by earlier calculations and learned potentials' estimates, so one may have been missed. Unmeasured cells that seem to be only the host with a little of the guest weren't counted."], "on HSE06": ["Our DFT code then relaxed the perfect cell and six of the defect's structures in HSE06, on the same lattice. The perfect cell's atoms hardly moved. The valence-band top is the perfect cell's highest level, moved by HSE06's step from its k-point to the true top, and the gap of 2.3 eV is HSE06's by our DFT code.", "At each structure's end our DFT code searched for a lower electronic state, with the net spin free. The atoms were held in that search, so it can miss a state that is lower only once they have moved. For the states that count it found none more than 0.03 eV lower.", "With r²SCAN, VASP also relaxed the states that are stable or nearly so in a larger supercell, of 128 atoms whose images lie 15.4 Å apart, and corrected them likewise. That changed their energies by +0.05 eV at +1, −0.06 eV at 0 and −0.11 eV at −1. HSE06 wasn't run in that cell, and its energies at those charges are given the same changes. Any other charge takes the change of the nearest one that was repeated without a trapped carrier. Where its own electron is spread and not trapped, that state takes the change of the one without it.", "As the Fermi level rises through the gap, the defect's charge goes from +1 to −1. (+1/−1) lies 1.55 eV above the valence-band top and 0.71 eV below the conduction-band bottom. It takes more than one electron at once, but there the charge 0 lies 0.02 eV higher, so near that a negative U isn't shown.", "Counting from the valence-band top, the study from r²SCAN's energies, in the same gap, has (+1/0) at 1.47 eV; (0/−1) at 1.50 eV.", "At a charge of +1, it has 3 P at 2.34 to 2.57 Å and 3 Ga at 2.40 to 2.68 Å. At a charge of −1, it has 2 P at 2.27 to 2.32 Å and 1 Ga at 2.49 Å, and one Ga atom has moved 1.6 Å away from it.", "The defect's own relaxation in HSE06 gained 0.02 eV at +3, 0.01 eV at +2, 0.01 eV at +1, 0.01 eV at 0 and 0.01 eV at −1.", "The following capture's numbers are only for information, and aren't settled, since one of its two states isn't counted as stable. At a charge of −1 the defect can capture a hole from the valence-band top, which frees 1.53 eV. The atoms then move, by 4.5 amu^½ Å in mass-weighted distance, and give 0.31 eV to phonons, so the emission peaks at 1.22 eV. Of that relaxation, 0.04 eV is the correction for the cell's size, mostly for the ions' polarisation beyond it. The motion and its forces are only those within the cell. By the forces that set off that motion, the phonons' mean energy is 25 meV, and so the Huang–Rhys factor is 12. That makes the band 0.21 eV wide at half its height in the cold, and 0.31 eV at 300 K. The two states' parabolas cross 1.2 eV up, which is the classical barrier to capture without light. Any error in HSE06's gap passes into these energies. This capture is at the level (0/−1), 1.53 eV above the valence-band top and 0.73 eV below the conduction-band bottom. That isn't among the levels above, since the state at a charge of 0 misses being stable by 0.02 eV where it comes nearest. In that state, with one unpaired electron, it has 2 P at 2.27 to 2.34 Å and 1 Ga at 2.43 Å, and one Ga atom has moved 1.3 Å away from it.", "Where Au has a partly filled d or f shell, its levels are less sure, since its starting structures and spins come from semilocal functionals, and a hybrid too can misplace such a shell."], "on DD-RSH-CAM": ["Our DFT code then relaxed the perfect cell and six of the defect's structures in DD-RSH-CAM, on the same lattice. The perfect cell's atoms hardly moved. The valence-band top is the perfect cell's highest level, moved by DD-RSH-CAM's step from its k-point to the true top, and the gap of 2.3 eV is DD-RSH-CAM's by our DFT code. DD-RSH-CAM's share of exact exchange falls from 100% at short range to 11% at long range, which is the inverse of the crystal's electronic permittivity, and is half way between at 0.4 Å.", "At each structure's end our DFT code searched for a lower electronic state, with the net spin free. The atoms were held in that search, so it can miss a state that is lower only once they have moved. For the states that count it found none more than 0.03 eV lower.", "With r²SCAN, VASP also relaxed the states that are stable or nearly so in a larger supercell, of 128 atoms whose images lie 15.4 Å apart, and corrected them likewise. That changed their energies by +0.05 eV at +1, −0.06 eV at 0 and −0.11 eV at −1. DD-RSH-CAM wasn't run in that cell, and its energies at those charges are given the same changes. Any other charge takes the change of the nearest one that was repeated without a trapped carrier. Where its own electron is spread and not trapped, that state takes the change of the one without it.", "As the Fermi level rises through the gap, the defect's charge goes from +1 to −1. (+1/−1) lies 1.61 eV above the valence-band top and 0.70 eV below the conduction-band bottom. It takes more than one electron at once, but there the charge 0 lies 0.01 eV higher, so near that a negative U isn't shown.", "Counting from the valence-band top, the study from r²SCAN's energies, in HSE06's gap of 2.3 eV, has (+1/0) at 1.47 eV; (0/−1) at 1.50 eV. That puts (+1/0) 0.79 eV and (0/−1) 0.76 eV below HSE06's conduction-band bottom.", "At a charge of +1, it has 3 P at 2.34 to 2.57 Å and 3 Ga at 2.41 to 2.68 Å. At a charge of −1, it has 2 P at 2.28 to 2.33 Å and 1 Ga at 2.50 Å, and one Ga atom has moved 1.6 Å away from it.", "The defect's own relaxation in DD-RSH-CAM gained 0.01 eV at +3, 0.01 eV at +2, 0.01 eV at +1, 0.01 eV at 0 and 0.02 eV at −1.", "The following capture's numbers are only for information, and aren't settled, since one of its two states isn't counted as stable. At a charge of −1 the defect can capture a hole from the valence-band top, which frees 1.61 eV. The atoms then move, by 4.4 amu^½ Å in mass-weighted distance, and give 0.30 eV to phonons, so the emission peaks at 1.31 eV. Of that relaxation, 0.04 eV is the correction for the cell's size, mostly for the ions' polarisation beyond it. The motion and its forces are only those within the cell. By the forces that set off that motion, the phonons' mean energy is 26 meV, and so the Huang–Rhys factor is 12. That makes the band 0.21 eV wide at half its height in the cold, and 0.31 eV at 300 K. The two states' parabolas cross 1.4 eV up, which is the classical barrier to capture without light. Any error in DD-RSH-CAM's gap passes into these energies. This capture is at the level (0/−1), 1.61 eV above the valence-band top and 0.70 eV below the conduction-band bottom. That isn't among the levels above, since the state at a charge of 0 misses being stable by 0.01 eV where it comes nearest. In that state, with one unpaired electron, it has 2 P at 2.27 to 2.35 Å and 1 Ga at 2.44 Å, and one Ga atom has moved 1.3 Å away from it.", "Where Au has a partly filled d or f shell, its levels are less sure, since its starting structures and spins come from semilocal functionals, and a hybrid too can misplace such a shell."]}, "run_times": ["HSE06 single point, with a search for lower states, in our DFT code (54 atoms): 12 s on one H200.", "HSE06 relaxation, with a search for lower states, in our DFT code (54 atoms): 12 s on one H200.", "HSE06 band edges of the host in our DFT code (2 atoms): 6 s on 16 vCPUs (AMD EPYC).", "HSE06 relaxation, with a search for lower states, in our DFT code, 6 runs (55 atoms): 201 to 513 s each on 8 vCPUs (AMD EPYC, Intel Xeon).", "DD-RSH-CAM single point, with a search for lower states, in our DFT code (54 atoms): 23 s on one H200.", "DD-RSH-CAM relaxation, with a search for lower states, in our DFT code (54 atoms): 14 s on one H100.", "DD-RSH-CAM band edges of the host in our DFT code (2 atoms): 7 s on 16 vCPUs (AMD EPYC).", "DD-RSH-CAM relaxation, with a search for lower states, in our DFT code, 6 runs (55 atoms): 336 to 675 s each on 8 vCPUs (AMD EPYC, Intel Xeon).", "HSE06 single point, with a search for lower states, in our DFT code (55 atoms): 324 s on 8 vCPUs (AMD EPYC).", "DD-RSH-CAM single point, with a search for lower states, in our DFT code (55 atoms): 616 s on 8 vCPUs (Intel Xeon).", "HSE06 single point of a reference in our DFT code (1 atoms): 9 s on 8 vCPUs (AMD EPYC).", "r²SCAN single point, with a search for lower states, in our DFT code, 4 runs (54 to 55 atoms): 50 to 94 s each on 8 vCPUs (AMD EPYC, Intel Xeon).", "r²SCAN single point of a reference in our DFT code (1 atoms): 3 s on 8 vCPUs (AMD EPYC).", "G₀W₀ of the host in our DFT code (2 atoms): 8 s on 16 vCPUs (AMD EPYC).", "G₀W₀ of a doped supercell in our DFT code, 2 runs (55 atoms): 56 to 131 s each on 16 vCPUs (AMD EPYC, Intel Xeon)."]}